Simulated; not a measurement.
{"material": "amorphous Hf₅₄Al₂₁Sc₁₅Mg₁₀ oxide", "family": "amorphous high-κ oxides", "design": {"base": "Hf", "second": "Sc", "second_percent": 15, "third": "Al", "third_percent": 21, "fourth": "Mg", "fourth_percent": 10, "nitrogen": 0}, "nominal_atomic_percent": {"Al": 7.72, "Hf": 19.85, "Mg": 3.68, "O": 63.24, "Sc": 5.51}, "method": "One cell of this glass, which learned potentials quenched from the melt and DFT then relaxed. One cell's values scatter about the glass's. Springs kept the hot anions from pairing. So fast a quench leaves more disorder than a real glass has, and the composition may really crystallise or unmix. VASP then calculated the cells in r²SCAN+rVV10 at one k-point, without spin. A cell counts as relaxed if no force is over 0.15 eV/Å. A learned potential proposes how the ions follow a strain or a field, and directions in which it slides are pinned. That can leave one cell's modulus a fifth too high. The moduli are Voigt's averages, an upper bound. Neighbours are counted within 1.32 times the cation's usual distance to its three nearest anions, and their means are over the cations. The mean bond length averages each kind of bond's median. The formation energy is from the elements' crystals and molecules, whose runs had their own cutoff and k-meshes, with no correction. The electrons' responses are plain r²SCAN's. The spectrum is of independent electrons on a finer mesh, with the empty bands raised by HSE06's shift. Tauc's line is fitted where α is 30,000 to 200,000 per cm, and no gap is given where it ends well below the cells' lowest transitions. The index is at 633 nm, from ε∞ in a finite field, with that spectrum's dispersion.", "check_against_measurements": {"summary": "Against measurements on dense films and bulk glasses of oxides and oxynitrides, this method's mean error, and its root-mean-square error in a change, were: density 1% low and 5% (45 cases); Young's modulus 18% low and 21% (29 cases); index 1% high and 3% (34 cases); dielectric constant κ 3% low and 37% (76 cases); Tauc gap 13% low and 23% (31 cases, and 1 with no value). Over amorphous materials of all sorts, they were 1% high and 2% for 50 bond lengths, and 1% high and 13% for 53 coordination numbers. No formation energy or thermal conductivity was compared.", "properties": {"density": {"bar": "met", "least_change_taken_as_resolved": "12%"}, "Young's modulus": {"bar": "missed, with an error in a change of 21% (23% among films), against a bar of 11% and 64% for predicting no change", "least_change_taken_as_resolved": "26%"}, "refractive index": {"bar": "missed, with an error in a change of 4.1% among films, against a bar of 3.5% and 19% for predicting no change", "least_change_taken_as_resolved": "7%"}, "dielectric constant κ": {"bar": "missed, with an error in a change of 37% (45% among films), against a bar of 15% and 90% for predicting no change", "least_change_taken_as_resolved": "57%"}, "Tauc gap": {"bar": "missed, with an error in a change of 23%, against a bar of 9% and 39% for predicting no change", "least_change_taken_as_resolved": "26%"}, "mean bond length": {"bar": "missed, with an error in a change of 2.7% among films, against a bar of 2% and 22% for predicting no change", "least_change_taken_as_resolved": "4%"}, "mean coordination number": {"bar": "missed, with an error in a change of 13% (15% among films), against a bar of 10% and 69% for predicting no change", "least_change_taken_as_resolved": "17%"}}}, "atoms_in_the_cell": {"Al": 8, "Hf": 20, "Mg": 3, "O": 64, "Sc": 6}, "density_g_per_cm3": 7.116, "youngs_modulus_gpa": 135.942, "mean_coordination": 5.784, "mean_bond_length_angstrom": 2.056, "formation_energy_ev_per_atom": -3.588, "bulk_modulus_gpa": 143.156, "shear_modulus_gpa": 50.659, "failures": [], "structure_from_the_learned_potential": {"cubic_cell_side_angstrom": 10.654, "positions_angstrom": {"Al": [[0.65, 7.337, 4.463], [5.096, 1.174, 8.589], [3.938, 4.574, 8.331], [9.252, 1.748, 9.392], [6.391, 7.578, 0.622], [10.591, 0.528, 7.271], [9.453, 3.842, 1.361], [4.085, 7.094, 6.727]], "Hf": [[4.028, 5.487, 1.131], [8.642, 7.071, 2.951], [1.668, 8.625, 1.185], [3.395, 0.531, 3.603], [8.065, 9.964, 7.822], [0.239, 2.641, 4.513], [6.835, 6.902, 8.194], [5.395, 9.926, 6.208], [0.984, 5.528, 2.101], [8.761, 4.244, 7.428], [9.03, 9.697, 0.922], [7.625, 0.277, 3.838], [6.924, 5.725, 5.137], [1.193, 5.138, 6.651], [4.064, 2.237, 0.36], [2.129, 9.074, 6.362], [9.804, 6.492, 9.974], [6.671, 4.163, 10.195], [2.925, 2.107, 6.506], [1.231, 3.346, 9.817]], "Mg": [[9.578, 7.653, 6.692], [4.502, 9.217, 9.452], [5.572, 10.481, 1.341]], "O": [[7.309, 3.843, 6.163], [10.049, 2.793, 0.073], [6.801, 8.508, 6.894], [10.573, 8.173, 0.014], [3.261, 1.321, 8.434], [7.954, 5.132, 3.46], [5.504, 2.643, 9.486], [1.054, 9.077, 4.669], [4.299, 3.581, 6.924], [8.198, 6.091, 6.76], [5.182, 3.689, 1.242], [0.691, 5.102, 0.003], [8.956, 1.221, 7.629], [10.579, 3.772, 2.753], [7.773, 3.477, 1.159], [5.376, 10.087, 4.071], [8.727, 0.061, 9.86], [3.72, 7.953, 5.246], [0.876, 1.454, 6.109], [4.403, 1.235, 2.06], [9.556, 7.069, 4.728], [4.711, 0.406, 10.299], [6.795, 2.101, 3.828], [5.065, 1.254, 6.74], [1.965, 3.67, 5.325], [3.293, 4.179, 10.039], [3.218, 10.644, 5.674], [2.679, 4.266, 2.153], [3.946, 8.676, 7.579], [5.477, 5.316, 8.909], [7.259, 0.024, 5.798], [8.078, 7.892, 1.016], [8.125, 3.151, 9.026], [1.857, 3.641, 7.901], [8.715, 7.956, 8.6], [5.29, 8.565, 1.511], [0.373, 1.55, 8.875], [8.979, 9.324, 3.145], [0.273, 10.223, 1.485], [2.891, 9.385, 2.673], [3.899, 2.317, 4.586], [4.228, 6.166, 2.982], [1.506, 1.28, 3.531], [6.779, 7.39, 3.863], [7.999, 5.622, 9.457], [0.962, 7.225, 6.365], [7.444, 0.094, 1.734], [5.597, 6.323, 6.553], [10.42, 5.454, 8.196], [3.026, 5.901, 7.445], [9.496, 5.704, 1.373], [2.415, 6.733, 1.055], [1.299, 10.048, 7.838], [5.471, 4.455, 4.39], [2.107, 1.893, 0.239], [6.081, 10.404, 8.293], [5.988, 7.994, 9.645], [0.35, 7.439, 2.626], [10.17, 3.962, 6.001], [6.059, 5.887, 0.845], [9.72, 9.648, 6.701], [9.48, 1.213, 4.061], [2.661, 9.265, 10.285], [1.583, 5.821, 4.192]], "Sc": [[6.617, 3.746, 2.756], [3.393, 4.487, 4.043], [1.926, 0.308, 9.526], [0.125, 10.371, 3.494], [4.739, 8.082, 3.392], [5.766, 2.733, 5.565]]}}, "structure_relaxed_by_dft": {"cubic_cell_side_angstrom": 10.633, "positions_angstrom": {"Al": [[0.64, 7.327, 4.475], [5.065, 1.17, 8.576], [3.913, 4.543, 8.294], [9.221, 1.76, 9.374], [6.378, 7.576, 0.617], [10.552, 0.539, 7.234], [9.447, 3.852, 1.343], [4.087, 7.077, 6.718]], "Hf": [[4.02, 5.478, 1.122], [8.621, 7.051, 2.935], [1.673, 8.608, 1.193], [3.401, 0.516, 3.615], [8.033, 9.962, 7.809], [0.259, 2.629, 4.481], [6.826, 6.875, 8.179], [5.371, 9.89, 6.193], [0.997, 5.519, 2.109], [8.767, 4.194, 7.408], [9.036, 9.674, 0.919], [7.629, 0.261, 3.838], [6.934, 5.696, 5.138], [1.195, 5.117, 6.596], [4.03, 2.243, 0.36], [2.113, 9.05, 6.394], [9.778, 6.478, 9.955], [6.641, 4.156, 10.171], [2.927, 2.094, 6.493], [1.212, 3.383, 9.751]], "Mg": [[9.527, 7.663, 6.66], [4.491, 9.206, 9.45], [5.566, 10.485, 1.351]], "O": [[7.308, 3.822, 6.143], [10.025, 2.803, 0.054], [6.804, 8.488, 6.872], [10.547, 8.155, 0.038], [3.236, 1.3, 8.427], [7.951, 5.117, 3.455], [5.448, 2.66, 9.448], [1.07, 9.053, 4.675], [4.319, 3.573, 6.882], [8.209, 6.056, 6.766], [5.173, 3.688, 1.231], [0.686, 5.101, 0.04], [8.918, 1.244, 7.603], [10.57, 3.767, 2.738], [7.764, 3.502, 1.147], [5.364, 10.074, 4.059], [8.72, 0.067, 9.838], [3.758, 7.985, 5.255], [0.883, 1.438, 6.083], [4.374, 1.243, 2.058], [9.524, 7.063, 4.72], [4.706, 0.417, 10.288], [6.791, 2.078, 3.805], [5.029, 1.237, 6.731], [1.968, 3.638, 5.287], [3.263, 4.191, 10.015], [3.201, 10.615, 5.682], [2.686, 4.249, 2.161], [3.915, 8.64, 7.597], [5.445, 5.316, 8.891], [7.218, 0.051, 5.797], [8.061, 7.879, 1.008], [8.077, 3.135, 9.015], [1.921, 3.626, 7.848], [8.714, 7.935, 8.579], [5.273, 8.567, 1.499], [0.355, 1.594, 8.815], [8.977, 9.304, 3.125], [0.292, 10.217, 1.476], [2.885, 9.355, 2.68], [3.91, 2.299, 4.575], [4.208, 6.156, 2.984], [1.512, 1.263, 3.528], [6.763, 7.371, 3.847], [7.978, 5.612, 9.46], [0.929, 7.212, 6.381], [7.442, 0.098, 1.732], [5.6, 6.313, 6.536], [10.432, 5.339, 8.219], [3.02, 5.878, 7.394], [9.475, 5.709, 1.379], [2.414, 6.721, 1.049], [1.246, 10.027, 7.847], [5.484, 4.435, 4.377], [2.07, 1.924, 0.21], [6.049, 10.378, 8.275], [5.993, 7.992, 9.618], [0.364, 7.424, 2.641], [10.161, 3.937, 5.97], [6.038, 5.891, 0.843], [9.675, 9.649, 6.658], [9.469, 1.199, 4.065], [2.649, 9.269, 10.268], [1.578, 5.809, 4.244]], "Sc": [[6.606, 3.727, 2.744], [3.415, 4.457, 4.047], [1.869, 0.32, 9.525], [0.14, 10.342, 3.499], [4.744, 8.058, 3.388], [5.78, 2.686, 5.555]]}}, "run_times": ["melt and quench on the learned potential PET-MAD-S 1.6 (with VASP's single points, to correct its pressure), 6 runs (98 to 103 atoms): 5,812 to 8,053 s each on 4 vCPUs (AMD EPYC, Intel Xeon).", "r²SCAN+rVV10 relaxation in VASP, 6 runs (98 to 103 atoms): 301 to 1,482 s each on 16 vCPUs (AMD EPYC, Intel Xeon).", "r²SCAN response to a field in VASP, 4 runs (98 to 103 atoms): 1,814 to 2,163 s each on 16 vCPUs (AMD EPYC).", "r²SCAN+rVV10 force constants in VASP, 4 runs (98 to 103 atoms): 729 to 1,220 s each on 16 vCPUs (AMD EPYC, Intel Xeon).", "r²SCAN+rVV10 elastic constants in VASP, 6 runs (98 to 103 atoms): 1,066 to 3,000 s each on 16 vCPUs (AMD EPYC, Intel Xeon).", "HSE06 levels in VASP, 4 runs (98 to 103 atoms): 163 to 367 s each on 16 vCPUs (AMD EPYC, Intel Xeon).", "r²SCAN optical spectrum in VASP, 4 runs (98 to 103 atoms): 502 to 1,246 s each on 16 vCPUs (AMD EPYC, Intel Xeon)."]}